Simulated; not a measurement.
{"formula": "Ca2Ag5", "space_group": "Ibam", "property": "relaxed structure and formation energy", "method": {"name": "r²SCAN", "program": "dft", "known_error": "On alloys and other crystals with few anions or none in our tests, it missed measured formation enthalpies by 0.05 eV per atom and volumes by 1.5% on average. Its competing phases and elements may have used any of our builds. Put on one zero, their energies agreed within 0.13 meV per atom in nine of ten, but about one magnetic run in fifty ended in another state."}, "notes": ["A learned potential took the relaxation's first steps, and DFT finished it. No distortion of lower symmetry was looked for, except any that an order of spins or orbitals brings, so the crystal may be unstable against one.", "The hull is built from a list of measured and predicted phases of these elements, in the same method. Most of those were relaxed by a learned potential and then loosely by DFT, which in a few left the potential's cell as it was.", "In our tests the cohesive energies of 22 transition metals missed by 0.4 eV per atom on average, and a compound carries its elements' errors in proportion.", "The states at the Fermi level are averaged over about 0.1 eV.", "A label such as Ag1 counts that element's sites, in the structure's order.", "The formation energy is relative to fcc Ca and fcc Ag.", "Our list of phases has no other structure of this formula, so none was compared."], "values": {"formation_energy_eV_per_atom": -0.209, "energy_above_hull_meV_per_atom": 45, "cohesive_energy_eV_per_atom": 2.85, "band_gap_eV": 0.0, "states_at_fermi_level_per_eV_per_atom": 0.38, "unenhanced_sommerfeld_coefficient_mJ_per_K2_per_mol_of_atoms": 0.9, "density_g_per_cm3": 6.76, "volume_Å3_per_atom": 21.73, "magnetic_order": "none", "dimensions_of_bonding": 3, "is_polar": false, "nearest_neighbours_Å": {"Ag–Ag": 2.81, "Ca–Ag": 3.07}, "neighbours": {"Ca": "11 Ag at 3.07 to 3.37 Å and 3 Ca (1 at 3.95 and 2 at 4.07 Å)", "Ag1": "8 Ag (2 at 2.87, 2 at 3.06 and 4 at 3.16 Å) and 4 Ca at 3.15 Å [cuboctahedron]", "Ag2": "7 Ag at 2.81 to 3.06 Å and 4 Ca (2 at 3.07 and 2 at 3.23 Å)", "Ag3": "6 Ag (2 at 2.81, 2 at 2.93 and 2 at 3.16 Å) and 5 Ca at 3.11 to 3.37 Å"}, "lowest_mixture_of_other_formulas": [{"formula": "CaAg2", "space_group": "Imma", "share_of_atoms": 0.571, "formation_energy_eV_per_atom": -0.28, "structure_is_from": "the Materials Project"}, {"formula": "Ca2Ag7", "space_group": "Cmcm", "share_of_atoms": 0.429, "formation_energy_eV_per_atom": -0.218, "structure_is_from": "the Materials Project"}], "energy_above_that_mixture_meV_per_atom": 45}, "structure": {"cell": {"a": 7.71, "b": 12.896, "c": 6.118}, "sites": [["Ca", "8j", 0.1882, 0.396, 0], ["Ag", "4a", 0, 0, 0.25], ["Ag", "8g", 0, 0.2226, 0.25], ["Ag", "8j", 0.228, 0.6397, 0]], "relaxed_in": "r²SCAN", "before_relaxation": {"source": "a calculated one from the Alexandria database", "space_group": "Ibam", "cell": {"a": 7.734, "b": 13.077, "c": 6.178}, "sites": [["Ca", "8j", 0.1886, 0.3957, 0], ["Ag", "4a", 0, 0, 0.25], ["Ag", "8g", 0, 0.2237, 0.25], ["Ag", "8j", 0.2272, 0.6367, 0]]}}, "notes_on_the_results": {"notes": ["The relaxed crystal is itself among the listed phases, one from Alexandria.", "No lower state came from starting with parallel or opposed spins."]}, "run_times": {"relaxation_and_ground_state": ["The learned potential PET-MAD, first guess at the structure, which DFT may not use (14 atoms): 16 s on 4 vCPUs (AMD EPYC).", "r²SCAN single point, 11 runs: from 23 s (14 atoms, 120 k-points, spin-polarised, light settings) to 1.9 min (28 atoms, 60 k-points, spin-polarised, light settings) on 4 vCPUs, summing to 9.2 min.", "r²SCAN relaxation, 2 runs (14 atoms, 4 steps): 33 s (135 k-points) and 2.3 min (300 k-points) on 4 vCPUs.", "r²SCAN single point with band energies (14 atoms, 135 k-points, bands at 153 k-points): 2.6 min on 4 vCPUs (AMD EPYC 7R43).", "Together these used 60 vCPU-minutes."]}}